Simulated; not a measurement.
{"formula": "HfFeGe", "space_group": "Pnma", "property": "plasma frequency and Fermi velocity", "method": {"name": "r²SCAN", "program": "The DFT code and BoltzTraP2 26.3.1", "known_error": "In our tests on 28 metals, its plasma frequencies missed the measured ones by 13% in the median and were mostly too high, most of all in the magnets Fe and FeSn, at 1.7 and 2.6 times the measured."}, "notes": ["BoltzTraP2 interpolated the bands from 1232 irreducible k-points. The sums over the Fermi surface are at 300 K, without spin–orbit coupling. The plasma frequency is Drude's, unscreened. All electrons are taken to have one mean free path λ, which isn't calculated. Correlations that make electrons heavier are left out.", "These are the figures of the magnetic order that is given, and can change much with that order.", "The remaining notes are on the crystal's structure and ground state.", "r²SCAN can give a metal moments that are too large, or that the real one lacks, and can choose the wrong order."], "structure": {"cell": {"a": 6.61, "b": 3.69, "c": 7.728}, "sites": [["Hf", "4c", -0.042, 0.25, 0.176], ["Fe", "4c", 0.3731, 0.25, 0.9428], ["Ge", "4c", 0.2454, 0.25, 0.6305]], "relaxed_in": "r²SCAN", "starting_structure": "a calculated one from the Alexandria database"}, "values": {"plasma_frequency_eV": 1.81, "rms_fermi_velocity_1e5_m_per_s": 2.71, "resistivity_times_mean_free_path_1e-16_ohm_m2": 45.2, "lowest_plasma_frequency_eV": 1.75, "highest_plasma_frequency_eV": 1.84, "resistivity_times_mean_free_path_along_best_axis_1e-16_ohm_m2": 42.8, "resistivity_times_mean_free_path_along_worst_axis_1e-16_ohm_m2": 50.3, "spin_polarisation_of_current_percent": -9}, "ground_state": {"method": "r²SCAN", "program": "dft", "energy_above_hull_meV_per_atom": 0, "magnetic_order": "ferromagnetic"}, "notes_on_the_results": {"notes": ["The plasma frequency is 1.84 eV along c, 1.83 along b and 1.75 along a, with a root mean square of 1.81.", "The resistivity times λ is 42.8 × 10⁻¹⁶ Ω m² along c, 43.2 along b and 50.3 along a, with a harmonic mean of 45.2.", "The mean plasma frequency is 1.22 eV for the majority spin and 1.34 eV for the minority spin, which add in squares. In these sums the two spins have 0.11 and 0.16 states per eV and atom, with root-mean-square velocities of 2.87 and 2.60 × 10⁵ m/s. With one relaxation time, the current's spin polarisation is 9%, in favour of the minority spin."]}, "run_times": {"this_property": ["r²SCAN single point with band energies, 9 runs (12 atoms, 480 k-points, spin-polarised): from 18 s (bands at 75 k-points) to 94 s (bands at 411 k-points) on 16 vCPUs, summing to 6.8 min.", "BoltzTraP2, band interpolation and Boltzmann transport, 4 runs (12 atoms, 14 bands): from 3 s (75 irreducible k-points) to 9 s (1,232 irreducible k-points) on 4 vCPUs (Intel Xeon), summing to 19 s.", "Together these used 1.8 vCPU-hours."]}}